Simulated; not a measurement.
{"formula": "LiY2Si2", "space_group": "P4/mbm", "property": "phonon-limited electrical resistivity", "method": {"name": "An attempt at harmonic phonons and their coupling to the electrons by linear response in r²SCAN, without spin–orbit coupling, and then at the Boltzmann equation, whose result our own script scales to the converged plasma energy", "program": "dft", "known_error": "In our tests it gave 0.35 to 1.6 times the measured resistivities of 37 compounds, and typically 0.85 times."}, "notes": ["Spin fluctuations are left out, and if they are strong here they would add to the resistivity."], "caution": "Some of these results are doubtful; see the notes after them.", "values": {"resistivity_300K_microohm_cm": null}, "structure": {"cell": {"a": 7.215, "c": 4.147}, "sites": [["Li", "2a", 0, 0, 0], ["Y", "4h", 0.1787, 0.6787, 0.5], ["Si", "4g", 0.3825, 0.8825, 0]], "relaxed_in": "r²SCAN", "starting_structure": "a calculated one from the Materials Project"}, "ground_state": {"method": "r²SCAN", "program": "dft", "energy_above_hull_meV_per_atom": 53, "magnetic_order": "ferromagnetic"}, "notes_on_the_results": {"notes": ["No value is given. The ground state has moments, which a run in PBEsol didn't keep, and this calculation is of the crystal without them.", "The run's numbers follow all the same. They may be far off.", "The DFT code relaxed the crystal again in r²SCAN, where its volume is 0.2% smaller and its cell's proportions change by 2%. Linear response gave its harmonic phonons and their coupling to the electrons, on a mesh that stands for a supercell 13 Å wide. The electrons' smearing of 0.4 eV, with which the phonons were calculated, can hide a weak charge-density wave. For the sums over the Fermi surface, the phonons and their coupling were interpolated onto a much denser mesh.", "By the Boltzmann equation, phonons give a perfect crystal 55.3 μΩ cm at 300 K, as the inverse of its mean conductivity. It is 47.2 in the plane of a and b, and 83.8 along c.", "Carriers, in r²SCAN: a plasma energy of 3.14 eV, 0.63 states per eV per atom at the Fermi level, and a root mean square speed of 0.36 × 10⁶ m/s. The plasma energy is a root mean square over directions. It is 3.40 in the plane of a and b, and 2.52 along c. The density of states is averaged over much less than 0.1 eV, and a mean over that range differs from it.", "Scattering: λ = 0.49, and λ_tr = 0.51 with each collision counted by how much it turns the current. Half of λ_tr comes from phonons under 20.5 meV. The lifetime, by Drude's formula, is 8.99 fs.", "In μΩ cm, the resistivity is 1207 λ_tr over the square of the plasma energy in eV, times 0.93 for how fully 300 K excites the phonons, and times 0.95 for the rest: the current favours the states that scatter least, and the bands change within kT of the Fermi level. With only the temperature and the phonons' excitation changed, as in Ziman's formula, it rises by 0.379% per K at 300 K, and falls to 7.13 μΩ cm at 77 K, where that formula errs high. Half of the resistivity at 77 K comes from phonons under 14.4 meV.", "The mean free path, weighted by the current, is 3.80 nm. A square wire 8 nm wide along a, the best of three directions at right angles, would have 63.1 μΩ cm, if its walls scatter every electron diffusely. Wires in other directions may differ: in our two tests on cubic metals, they gave up to 7% more in NiAl, and about twice as much in ReO₃.", "By Drude's formula, the resistivity is scaled from the plasma energy on the Fermi surface's mesh to the converged one. The mean free path isn't scaled, and its change with the mesh isn't given. With an eighth of the points on the mesh for the Fermi surface, the resistivity comes out within 1%, and the wire's differs by 1%. The full mesh's density of states is within 3% of the converged one. The phonons' own mesh wasn't refined. At q = (0.5, 0, 0) and q = (0.5, 0, 0.5) in the reciprocal axes of the cell that is given, where a distortion would double the primitive cell, the phonons are merely interpolated, so an instability there could be missed.", "The remaining notes are on the crystal's structure and ground state.", "DFT often gives a metal weak moments that the real one lacks, so this one's may not be real."]}, "run_times": {"this_property": ["r²SCAN single point, 2 runs (10 atoms): 10 s (48 k-points) and 29 s (400 k-points) on 4 vCPUs (Intel Xeon).", "r²SCAN relaxation (10 atoms, 225 k-points, 6 steps): 10 s on 16 vCPUs (Intel Xeon).", "r²SCAN DFPT electron–phonon coupling with its ground state, Boltzmann resistivity and Eliashberg equations (10 atoms, 216 k-points, 8-point q-mesh, 4,096-point fine k- and q-mesh): 25 min on 60 vCPUs (Intel Xeon).", "Together these used 25 vCPU-hours."]}}